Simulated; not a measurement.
{"formula": "MnIrCuGa", "space_group": "F-43m", "property": "altermagnetism and spin splitting", "method": {"name": "r²SCAN", "program": "dft", "known_error": "Its classing of a given order agreed with a second analysis for all 137 antiferromagnets in our tests, so it is as sure as the calculated order and structure."}, "notes": ["In the calculated order, spins are opposed in half of the Mn–Mn pairs at 4.25 Å and in all at 6.01 Å. The real crystal's pattern can be another.", "The values leave out spin–orbit coupling.", "The remaining notes are on the crystal's structure and ground state.", "r²SCAN can give a metal moments that are too large, or that the real one lacks, and can choose the wrong order."], "caution": "The crystal's structure or ground state is in some doubt; see the notes after the results.", "structure": {"cell": {"a": 6.006}, "sites": [["Mn", "4a", 0, 0, 0], ["Ir", "4c", 0.25, 0.25, 0.25], ["Cu", "4d", 0.75, 0.75, 0.75], ["Ga", "4b", 0.5, 0.5, 0.5]], "relaxed_in": "r²SCAN", "starting_structure": "a calculated one from the Open Quantum Materials Database"}, "values": {"is_altermagnet": false, "largest_spin_moment_within_a_sphere_μB": 3.71}, "ground_state": {"method": "r²SCAN", "program": "dft", "energy_above_hull_meV_per_atom": 17, "magnetic_order": "antiferromagnetic"}, "notes_on_the_results": {"notes": ["It isn't an altermagnet, since a translation takes one spin's atoms to the other's, which makes the two spins' bands the same at every k-point. None of the orders that were searched is one.", "The remaining notes are on the crystal's structure and ground state.", "In its magnetic order, a distortion strains the crystal by up to 0.3% and shifts atoms by up to 0.05 Å, which is averaged out in the structure that is given."]}}